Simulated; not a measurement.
{"formula": "CaY2AgAu2Al3", "space_group": "Amm2", "property": "Bader charges", "method": {"name": "r²SCAN, with Bader's analysis of the density", "program": "our DFT code", "known_error": "In our tests on over 100 crystals, our DFT code's and VASP's mean charges of an element differed by 0.01 e in the median, and by about 0.3 e at most, in perchlorates, where our DFT code's match a calculation with all the electrons."}, "notes": ["A Bader charge is not an oxidation state: in a salt it's usually smaller, and in an alloy it also counts how the atoms share the space.", "Our own script averages the atoms' charges, and gives any maximum of the density on a bond between two like atoms of a non-metal or metalloid to those atoms.", "Electrons between the atoms, as in an electride, count as an atom's unless the density has a maximum there.", "The values leave out spin–orbit coupling."], "structure": {"cell": {"a": 4.216, "b": 12.451, "c": 7.223}, "sites": [["Ca", "2a", 0, 0, 0], ["Y", "4d", 0, 0.2088, 0.3731], ["Ag", "2a", 0, 0, 0.584], ["Au", "4e", 0.5, 0.1678, 0.0836], ["Al", "2b", 0.5, 0, 0.348], ["Al", "4e", 0.5, 0.1191, 0.7004]], "relaxed_in": "r²SCAN", "starting_structure": "a calculated one from the Open Quantum Materials Database"}, "values": {"mean_charges_e": {"Ca": 1.37, "Y": 1.69, "Ag": -2.26, "Au": -2.2, "Al": 0.63}, "mean_basin_volumes_Å3": {"Ca": 13.3, "Y": 16.0, "Ag": 29.9, "Au": 33.1, "Al": 16.1}}, "ground_state": {"method": "r²SCAN", "program": "our DFT code", "energy_above_hull_meV_per_atom": 44, "magnetic_order": "none"}, "run_times": {"this_property": ["Our DFT code, r²SCAN single point with Bader charges (9 atoms, 448 k-points): 33 s on 4 vCPUs (AMD EPYC)."]}}